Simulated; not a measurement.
{"formula": "Ga2SnI8", "space_group": "C2/m", "property": "Bader charges", "method": {"name": "r²SCAN+rVV10, with Bader's analysis of the density", "program": "our DFT code", "known_error": "In our tests on over 100 crystals, our DFT code's and VASP's mean charges of an element differed by 0.01 e in the median, and by about 0.3 e at most, in perchlorates, where our DFT code's match a calculation with all the electrons."}, "notes": ["A Bader charge is not an oxidation state: in a salt it's usually smaller, and in an alloy it also counts how the atoms share the space.", "Our own script averages the atoms' charges, and gives any maximum of the density on a bond between two like atoms of a non-metal or metalloid to those atoms.", "The values leave out spin–orbit coupling.", "The remaining notes are on the crystal's structure and ground state.", "The gap of a halide in r²SCAN+rVV10 is typically 25 to 35% too narrow, by our tests."], "values": {"mean_charges_e": {"Ga": 1.05, "Sn": 0.99, "I": -0.38}, "mean_basin_volumes_Å3": {"Ga": 15.4, "Sn": 25.2, "I": 51.9}}, "structure": {"cell": {"a": 13.691, "b": 10.055, "c": 7.015, "beta": 97.37}, "sites": [["Ga", "4i", 0.2006, 0, 0.6554], ["Sn", "2a", 0, 0, 0], ["I", "4i", 0.198, 0, 0.2869], ["I", "4i", 0.3796, 0, 0.7958], ["I", "8j", 0.1057, 0.2061, 0.7546]], "relaxed_in": "r²SCAN+rVV10", "starting_structure": "a calculated one from the Open Quantum Materials Database"}, "ground_state": {"method": "r²SCAN+rVV10", "program": "our DFT code", "energy_above_hull_meV_per_atom": 17, "magnetic_order": "none"}, "notes_on_the_results": {"notes": ["The remaining notes are on the crystal's structure and ground state.", "The crystal lies 17 meV per atom above another structure of this formula, one from Alexandria in space group C2/c."]}, "run_times": {"this_property": ["Our DFT code, r²SCAN+rVV10 single point with Bader charges (11 atoms, 90 k-points): 35 s on 16 vCPUs (Intel Xeon)."]}}